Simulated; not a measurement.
{"formula": "CaSn2Se4", "space_group": "Cmcm", "property": "Mössbauer parameters", "of": {"nucleus": "119Sn"}, "method": {"name": "r²SCAN+rVV10", "program": "dft", "known_error": "In our tests its isomer shifts missed 27 measured ones by 0.12 mm/s on average, and its splittings were typically a quarter off, and too large for tin(II)."}, "notes": ["The parameters are for atoms at rest. Velocities are for the γ ray of 23.87 keV. The splitting has the sign of eQVzz, for the excited level's tabulated quadrupole moment Q of −132 mb (Stone, IAEA, INDC(NDS)-0833, 2021).", "The isomer shift is against CaSnO₃ or SnO₂, from the density at the nucleus by a straight line that is fitted to the measured shifts of 27 sites. How well it ranks similar crystals hasn't been tested.", "Spin–orbit coupling is left out, which can move the gradients at and beside Sn. In our tests it moved some heavy elements' by next to nothing, and Bi's in Bi₂Se₃ by over half."], "structure": {"cell": {"a": 4.026, "b": 13.071, "c": 13.801}, "sites": [["Ca", "4c", 0, 0.113, 0.25], ["Sn", "8f", 0, 0.3686, 0.0698], ["Se", "4a", 0, 0, 0], ["Se", "4c", 0, 0.4538, 0.25], ["Se", "8f", 0, 0.2729, 0.6163]], "relaxed_in": "r²SCAN+rVV10", "starting_structure": "a calculated one from the Alexandria database"}, "values": {"sites": {"Sn": {"isomer_shift_mm_per_s": 2.59, "quadrupole_splitting_mm_per_s": 0.27, "Vzz_1e21_V_per_m2": -3.18, "asymmetry": 0.39, "Vzz_axis": "towards a neighbouring Se"}}}, "ground_state": {"method": "r²SCAN+rVV10", "program": "dft", "energy_above_hull_meV_per_atom": 84, "magnetic_order": "none"}, "notes_on_the_results": {"notes": ["By Löwdin's projections, Sn's valence shell holds 1.56 s and 1.91 p electrons, of which the p orbital along the axis of Vzz holds 0.66 electrons, and the two across it 0.63 each on average. These counts move charge from anions to cations, so they compare only between sites with like neighbours, and to about 0.03 electron. In our tests an imbalance of under 0.2 electron followed the gradient poorly. In a few test crystals an s electron was worth about +3.6 mm/s of shift, and a p electron −0.4."]}, "run_times": {"this_property": ["r²SCAN+rVV10 single point with electric field gradients, 2 runs (14 atoms): 17 s (240 k-points) and 27 s (576 k-points) on 16 vCPUs (Intel Xeon).", "r²SCAN+rVV10 single point (14 atoms, 288 k-points): 33 s on 16 vCPUs (Intel Xeon).", "Together these used 21 vCPU-minutes."]}}